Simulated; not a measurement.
{"formula": "Ba2AuS", "space_group": "Pmmn", "property": "electric field gradients and quadrupole couplings", "method": {"name": "r²SCAN+rVV10", "program": "dft", "known_error": "These runs use's own PAW data, which differ from the ground state's."}, "notes": ["The gradients are for atoms at rest. Vzz is the tensor's principal value of largest size. A coupling is the size of eQVzz/h, for the isotope's tabulated quadrupole moment Q (Stone, IAEA, INDC(NDS)-0833, 2021). A site's number counts its element's sites in the structure's order.", "Spin–orbit coupling is left out, which can move the gradients at and beside Au. In our tests it moved some heavy elements' by next to nothing, and Bi's in Bi₂Se₃ by over half."], "caution": "Some of these results are doubtful; see the notes after them.", "structure": {"origin_choice": 2, "cell": {"a": 4.505, "b": 6.496, "c": 9.368}, "sites": [["Ba", "2a", 0.25, 0.25, 0.1217], ["Ba", "2a", 0.25, 0.25, 0.6448], ["Au", "2b", 0.25, 0.75, 0.6168], ["S", "2b", 0.25, 0.75, 0.1126]], "relaxed_in": "r²SCAN+rVV10", "starting_structure": "a calculated one from the Open Quantum Materials Database"}, "values": {"sites": {"Ba1": {"Vzz_1e21_V_per_m2": 3.11, "asymmetry": 0.26, "isotope": "137Ba", "quadrupole_coupling_size_MHz": 17.8, "highest_NQR_line_MHz": 8.98}, "Ba2": {"Vzz_1e21_V_per_m2": -5.28, "asymmetry": 0.55, "isotope": "137Ba", "quadrupole_coupling_size_MHz": 30.1, "highest_NQR_line_MHz": 15.8}, "Au": {"Vzz_1e21_V_per_m2": 11.1, "asymmetry": 0.51, "Vzz_axis": "along c", "isotope": "197Au", "quadrupole_coupling_size_MHz": 147, "highest_NQR_line_MHz": 76.7}, "S": {"Vzz_1e21_V_per_m2": 0.36, "asymmetry": 0.76, "isotope": "33S", "quadrupole_coupling_size_MHz": 0.609, "highest_NQR_line_MHz": 0.332}}}, "ground_state": {"method": "r²SCAN+rVV10", "program": "dft", "energy_above_hull_meV_per_atom": 101, "magnetic_order": "none"}, "notes_on_the_results": {"notes": ["By Löwdin's projections in the DFT code, Au's d orbitals hold 9.73 electrons, and dxy + dx²−y² − (dxz + dyz)/2 − dz² is 0.00, with z along the axis of Vzz. These counts move charge from anions to cations, so they compare only between sites with like neighbours, and to about 0.03 electron. A positive imbalance makes Vzz more positive, but uneven p orbitals, which aren't counted, often outweigh it.", "The gradient at Au is less sure than the known error says. Those of linear gold(I) were 11 to 38% too small, and those of square-planar gold(III) up to 1.9 mm/s off, most of all where the measured one is near zero.", "At Ba1, Ba2 and S, a coarser mesh of k-points may change the gradient by up to a quarter, or by 0.04 × 10²¹ V/m² where it is small."]}, "run_times": {"this_property": ["r²SCAN+rVV10 single point with electric field gradients (8 atoms, 1,404 k-points): 50 s on 4 vCPUs (Intel Xeon).", "r²SCAN+rVV10 single point with electric field gradients on a coarser k-mesh as a check (8 atoms, 700 k-points): 57 s on 4 vCPUs (Intel Xeon).", "r²SCAN+rVV10 single point (8 atoms, 320 k-points): 11 s on 16 vCPUs (AMD EPYC).", "Together these used 10 vCPU-minutes."]}}